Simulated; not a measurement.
{"title": "Diffusion of Ca through IrSi, by Si vacancies", "series": ["Ca in silicides, on a non-metal's site", "Guests in IrSi, on the Si site"], "method": "Plane-wave PAW DFT in our DFT code, in a neutral periodic cell of the ideal crystal, of fixed size, at 0 K, with no zero-point energy or spin–orbit coupling. The learned potential PET-OMat-S 1.0 proposed starting structures, and gives none of the values. r²SCAN relaxed them with quicker settings: a 2×2×2 k-mesh, a smearing of 0.2 eV, coarser grids, larger cores for a host's late metals, and plane waves that fade out around 390 eV. r²SCAN's energies are single points at those structures, on a 6×6×5 mesh (interpolated from a coarser one) with that cutoff at 570 eV and a search for lower electronic and magnetic states, and are extrapolated from a smearing of 0.1 eV to none. PBEsol, RPBE and optB86b-vdW gave single points on the coarse mesh, with spin only where r²SCAN has moments and with those structures stretched to each one's own lattice, and take r²SCAN's correction for the mesh.", "search": "The potential found 31 forms and tried 142 paths between them. r²SCAN then made 22 relaxations, screened the saddles that could matter by single points, and made 19 climbing-image elastic bands, from bent starts. No saddle's vibrations were calculated. The search allows one vacancy, within 4.9 Å of the guest, and at most one host atom on a wrong site, so it leaves out clusters of vacancies. This is diffusion through the perfect lattice, while in a real film grain boundaries are often much faster.", "definitions": "The migration barrier is the highest saddle of the lowest path found on which the guest can travel without end, over the defect's lowest form. The pair has to travel as a whole, so the vacancy must also get round the guest, or leave it and come back. A binding energy is positive where the two attract. The activation energies are the highest saddle over the lone guest on its site, with and without the cost of making the vacancy, and hold at low temperature while few guests are paired. But where a vacancy costs less than the binding energy, most guests on these sites are paired in equilibrium, so the one with equilibrium vacancies counts from the pair, and equals the migration barrier. Clusters aren't allowed for. A guest that prefers another sort of site has to pay that difference too. A removed host atom goes to a reservoir at either of two limits. Each is where the host meets that pure element (face-centred cubic Ir; diamond-cubic Si) or, if that comes first, where the other element's vacancies cost nothing. Each method has its own limits, which are named as in r²SCAN. These are outer bounds, which ignore antisites, the host's other compounds and any that the guest would form. A relaxation volume is by how much the defect would swell the crystal at a fixed shape (which the bulk modulus also assumes), and directions are on the conventional cell's three axes.", "known_errors": "Against measurements, the main method's activation energies with equilibrium vacancies, taken at a pure element's chemical potential or midway between the two and not at these records' narrower limits, were 51% off on average (2.25 eV, and at worst 101% too high, for Mo in MoSi₂) for 10 cases in TiC, ZrC, NbC, NiAl, MoSi₂, TiSi₂, CoSi₂ and TiN, and 9 were too high. That misses our mark for the values. The other functionals erred alike. The cell's size and the search's limits explain a part. The rest, which wasn't tested, is probably that real samples are off stoichiometry, and diffuse by clusters of defects or along boundaries. So diffusion in a real film may be many decades faster. The barrier wasn't checked apart from the other terms. In tests, a final mesh 1.6 times as dense moved 9 barriers by 0.01 eV on average (0.4% of their size, and 0.03 eV at most), and 21 vacancies' formation energies by 0.03 eV on average (1.4% of their size, and 0.13 eV at most). Cells of twice the size moved 14 barriers by 0.09 eV on average (3.0% of their size, and 0.39 eV at most), and 12 vacancies' formation energies by 0.07 eV on average (2.3% of their size, and 0.29 eV at most). VASP in our DFT code's place moved 7 barriers by 0.01 eV on average (0.3% of their size, and 0.02 eV at most), and 4 vacancies' formation energies by 0.01 eV on average (0.3% of their size, and 0.02 eV at most). The search can miss a lower path or form. Of 53 routes that a test searched again, twice as hard and with other potentials, 4 ended with a saddle or a resting form over 0.1 eV lower, and 2 with one that much higher, by up to 23% of the barrier. Binding energies are less sure in proportion. The denser mesh moved 7 of them by 0.03 eV on average (9% of their size, and 0.06 eV at most), and the larger cells moved 10 by 0.04 eV (10%, and 0.14 eV at most).", "doubts": ["Some of these results are doubtful; see the notes after them."], "host": {"name": "IrSi", "structure": "MnP type", "space_group": "Pnma (62)", "r²SCAN lattice constants, Å": [5.54, 3.259, 6.265], "r²SCAN bulk modulus, GPa": 242, "supercell": "96 sites, at least 11.61 Å from their images", "formation energy, eV per atom": {"r²SCAN": -0.73, "PBEsol": -0.73, "RPBE": -0.66, "optB86b-vdW": -0.65}, "r²SCAN mean Bader charges, e": {"Ir": -1.32, "Si": 1.32}, "r²SCAN chemical potentials, in eV from the pure elements'": {"Ir-rich": {"Ir": 0.0, "Si": -1.46}, "Si-rich": {"Ir": -1.46, "Si": 0.0}}}, "values": {"migration barrier, eV": {"r²SCAN": 2.14, "PBEsol": 2.13, "RPBE": 1.98, "optB86b-vdW": 2.17}, "vacancy's formation energy, eV": {"against pure Si": {"PBEsol": 3.62, "RPBE": 3.24, "optB86b-vdW": 3.47}, "Ir-rich": {"PBEsol": 2.17, "RPBE": 1.91, "optB86b-vdW": 2.17}, "Si-rich": {"PBEsol": 3.62, "RPBE": 3.24, "optB86b-vdW": 3.47}}, "activation energy with equilibrium vacancies, eV": {"Ir-rich": {"PBEsol": 2.72, "RPBE": 2.23, "optB86b-vdW": 2.61}, "Si-rich": {"PBEsol": 4.18, "RPBE": 3.56, "optB86b-vdW": 3.91}}, "binding energy of the lowest pair, eV": {"r²SCAN": 1.75, "PBEsol": 1.58, "RPBE": 1.66, "optB86b-vdW": 1.73}, "activation energy at a fixed concentration of vacancies, eV": {"r²SCAN": 0.39, "PBEsol": 0.55, "RPBE": 0.32, "optB86b-vdW": 0.44}, "r²SCAN binding energy of a pair 4.81 Å apart, partly with the quicker settings, eV": 0.39, "the path's highest hop that moves the guest": {"in which": "the guest moves 1.39 Å", "its top over the lowest pair, eV": {"r²SCAN": 0.83, "PBEsol": 0.7, "RPBE": 0.71, "optB86b-vdW": 0.85}}, "directions": "That barrier is for travel along [0 1 0] or any equivalent. A vacancy that goes further than 4.9 Å from the guest wasn't tried, and might open more directions at that barrier.", "migration barrier within the (1 0 0) plane or any equivalent (an upper bound), eV": {"r²SCAN": 2.74, "PBEsol": 2.82, "RPBE": 2.6, "optB86b-vdW": 2.77}, "migration barrier in all three dimensions (an upper bound), eV": {"r²SCAN": 2.76, "PBEsol": 2.82, "RPBE": 2.6, "optB86b-vdW": 2.77}}, "rates": {"about": "Each is log₁₀ of a rate in s⁻¹, as ν exp(−E/kT) with that functional's energy. ν is 7.2 THz, the frequency in a sine-shaped well of the limiting hop's r²SCAN height, length and mass. That leaves out the entropy and the number of equivalent hops, which can add two or more decades, and an error of 0.1 eV is 0.75 decades at 400 °C.", "one pair's passages over the highest saddle": {"100 °C": {"r²SCAN": -16.0, "PBEsol": -16.0, "RPBE": -13.9, "optB86b-vdW": -16.4}, "400 °C": {"r²SCAN": -3.1, "PBEsol": -3.1, "RPBE": -2.0, "optB86b-vdW": -3.4}, "800 °C": {"r²SCAN": 2.8, "PBEsol": 2.8, "RPBE": 3.6, "optB86b-vdW": 2.7}}}, "the lowest form, in r²SCAN": {"form": "The guest lies off the sites, 1.12 Å from the nearest. Empty or shared sites: Si (1.1 Å from the guest), Ir (1.3 Å from the guest), Si (3.8 Å from the guest). An atom of Ir (3.1 Å from the guest) lies off the sites, 2.3 Å from an atom of Si.", "guest's nearest atoms' distances, Å": {"Ir": [2.7, 2.7, 2.72, 3.11, 3.26, 3.26], "Si": [3.1, 3.1, 3.16, 3.16, 3.23, 3.23, 3.36, 3.42, 3.42]}, "guest's Bader charge, e": 1.36, "guest's Bader volume, Å³": 11.7, "guest's moment, μB": 0.0, "relaxation volume, Å³": 3.5, "atoms around the guest (x y z from it, Å)": "Ir 0.89 -1.94 1.66; Ir 0.89 1.95 1.66; Ir -1.91 0.00 -1.93; Si -0.16 -1.75 -2.55; Si -0.16 1.76 -2.55; Ir 1.31 0.00 -2.82; Si 2.63 -1.74 -0.11; Si 2.63 1.75 -0.11; Si -2.87 -1.48 -0.13; Si -2.87 1.48 -0.13; Ir -1.94 -1.53 2.12; Ir -1.94 1.53 2.12; Si 1.80 0.00 2.84; Si -0.95 -3.21 0.68; Si -0.95 3.21 0.68"}, "the highest saddle, in r²SCAN": {"on a hop in which": "an atom of Si moves 2.15 Å", "that atom's nearest atoms' distances, Å": {"Ir": [2.27, 2.32, 2.34, 2.4, 2.87], "Si": [2.41, 2.52]}, "guest's nearest atoms' distances, Å": {"Ir": [2.59, 2.6, 2.82, 2.83, 2.87, 3.17], "Si": [2.79, 2.85, 3.29]}, "guest's Bader charge, e": 1.28, "guest's Bader volume, Å³": 11.4, "guest's moment, μB": 0.0, "relaxation volume, Å³": 9.2, "atoms around the guest (x y z from it, Å)": "Ir -0.67 -1.62 1.92; Ir -0.61 0.78 -2.40; Si -1.70 2.11 -0.68; Ir 2.15 -1.46 1.11; Ir -0.75 2.23 1.58; Si 0.31 -2.83 0.07; Ir 2.18 0.64 -1.75; Ir 2.10 2.17 0.98; Si -2.31 0.35 2.32; Ir -0.65 -2.54 -2.17; Si 1.13 -1.08 -3.06"}, "path": {"about": "Energies here are r²SCAN's with the quicker settings, over form A, which is the lowest with the final ones. These hops can be repeated without end, and each round advances the guest by 1.63 Å along [0 1 0] on average.", "forms": {"A": {"energy, eV": 0.0, "form": "The guest lies off the sites, 1.12 Å from the nearest. Empty or shared sites: Si (1.1 Å from the guest), Ir (1.3 Å from the guest), Si (3.8 Å from the guest). An atom of Ir (3.1 Å from the guest) lies off the sites, 2.3 Å from an atom of Si."}, "B": {"energy, eV": 0.74, "form": "The guest is on a site of Si, 0.68 Å from its centre. Empty site: Si (2.0 Å from the guest)."}, "C": {"energy, eV": 1.82, "form": "The guest lies off the sites, 0.73 Å from the nearest. Empty or shared sites: Si (0.7 Å from the guest), Si (2.0 Å from the guest), Si (4.4 Å from the guest). An atom of Si (3.1 Å from the guest) lies off the sites, 2.31 Å from an atom of Ir."}, "D": {"energy, eV": 1.36, "form": "The guest is on a site of Si, 0.27 Å from its centre. Empty site: Si (5.1 Å from the guest)."}}, "hops": [{"from": "B", "to": "C", "in which": "an atom of Si moves 2.15 Å", "top, eV": 2.13}, {"from": "C", "to": "D", "in which": "an atom of Si moves 1.89 Å", "top, eV": 2.0}, {"from": "D", "to": "C", "in which": "an atom of Si moves 1.89 Å", "top, eV": 2.0}, {"from": "C", "to": "B", "in which": "an atom of Si moves 2.15 Å", "top, eV": 2.13}, {"from": "B", "to": "B", "in which": "the guest moves 1.39 Å", "top, eV": 0.79}]}, "notes_on_the_results": {"doubts": ["With the highest saddle the whole cell distorts (its far half by 0.10 Å), so that energy may depend much on the cell's size.", "In r²SCAN the guest and a vacancy on the Si sites still attract by 0.39 eV when 4.81 Å apart. If that comes from the cell's size, that site's solution, binding and activation energies are off by up to as much.", "A host atom's hop limits the path, and atoms can take wrong sites well under its top. Cycles with two host atoms on wrong sites weren't tried, so the barrier is an upper bound.", "The host's atoms are arranged otherwise in the lowest pair than round the lone vacancy. The other methods take r²SCAN's choice for each, which may itself make their binding energies differ."]}, "run_times": ["r²SCAN relaxation of the perfect supercell, in our DFT code (96 atoms): 40 s on 16 vCPUs (AMD EPYC).", "r²SCAN single points at the full cutoff, on the fine mesh with a search for lower electronic states, and on the coarse mesh, in our DFT code, 12 runs (95 to 96 atoms): 28 to 49 s each on one H100.", "single points in PBEsol, RPBE, optB86b-vdW, in our DFT code, 4 runs (95 to 96 atoms): 10 to 65 s each on one H100.", "relaxations of a reference crystal or molecule in each functional, in our DFT code, 8 runs (1 to 8 atoms): 8 to 105 s each on 8 vCPUs (AMD EPYC, AMD EPYC 9755, Intel Xeon Platinum 8488C).", "a search for forms and paths with the learned potential PET-OMat-S 1.0, which only proposes structures (95 atoms): 1,108 s on 8 vCPUs (AMD EPYC).", "a stretch of the search for the lowest path, which is many r²SCAN relaxations and elastic bands, in our DFT code (95 atoms): 446 s on one H100.", "a search for single sites' forms with the learned potential PET-OMat-S 1.0, which only proposes structures, 2 runs (95 to 96 atoms): 47 to 325 s each on 4 vCPUs (AMD EPYC, Intel Xeon).", "r²SCAN relaxations of one site, in our DFT code, 2 runs (95 to 96 atoms): 47 to 155 s each on 8 vCPUs (AMD EPYC, AMD EPYC 9755)."]}